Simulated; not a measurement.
{"formula": "SrZrO3", "space_group": "I4/mcm", "property": "point defect", "of": {"defect": "Zr on Sr's site"}, "method": {"name": "DD-RSH-CAM supercell at one k-point, with the atoms held where r²SCAN left them after a search in PBEsol, and corrected for its size", "program": "VASP 6.6.1, with our DFT code for the band gap and the permittivities, and pydefect 0.10.1 for the correction", "known_error": "This sort of defect wasn't checked systematically, but donors' levels deeper than 0.1 eV were 0.4 eV from measured ones on average, and anion vacancies' 0.2 eV."}, "notes": ["Charges from +2 to 0 were calculated, in a supercell of 60 atoms whose images lie 10.0 Å apart. There, at one mean-value k-point, away from Γ, VASP relaxed ten defect structures with PBEsol, and then, with r²SCAN, the best at each charge that the defect held. A relaxation stops, often at its first step in the second functional, once it is predicted to gain under 4 meV more in the first or 8 meV in the second, and that gain is counted. One that runs out of steps may have up to 50 meV left. The size correction (after Kumagai and Oba) uses a static permittivity of 30 to 52 by axis.", "VASP then ran DD-RSH-CAM on four of the defect's structures and on the perfect cell, with the atoms held. Those are the states that were stable in r²SCAN or might become so, and the hybrid hasn't tested any other charge. The valence-band top is the perfect cell's highest level, moved by r²SCAN's step from its k-point to the true top, and the gap of 6.5 eV is DD-RSH-CAM's by our DFT code. DD-RSH-CAM's share of exact exchange falls from 100% at short range to 24% at long range, which is the inverse of the crystal's electronic permittivity, and is half way between at 0.3 Å. Where a band edge is made of d levels whose shell isn't full, DD-RSH-CAM's gap can be far too wide: by 1 to 3 eV in the monoxides from MnO to NiO (Liu et al., 2020, J. Phys.: Condens. Matter 32, 015502). In our tests it is 0.7 eV too wide in TiO₂, whose shell is empty, and in LiCoO₂, whose cobalt has no moment, it is 6.5 eV where HSE06 gives 4.2.", "The remaining notes are on the crystal's structure and ground state.", "A real form can lie above another if it is made at high pressure or temperature. DFT can also misrank two forms, as r²SCAN puts rutile above anatase, and hcp Co above bcc.", "The gap in r²SCAN is typically 20 to 30% too narrow, by our tests."], "caution": "Some of these results are doubtful; see the notes after them.", "structure": {"cell": {"a": 5.771, "c": 8.358}, "sites": [["Sr", "4b", 0, 0.5, 0.25], ["Zr", "4c", 0, 0, 0], ["O", "4a", 0, 0, 0.25], ["O", "8h", 0.192, 0.692, 0]], "relaxed_in": "r²SCAN", "starting_structure": "a calculated one from the Materials Project"}, "values": {"host_band_gap_eV": 6.48, "stable_charges": [2, 1, 0], "further_charges_may_be_stable": true, "transition_levels": [{"charges": "+2/+1", "above_valence_band_eV": 5.29, "below_conduction_band_eV": 1.19}, {"charges": "+1/0", "above_valence_band_eV": 5.83, "below_conduction_band_eV": 0.66}]}, "ground_state": {"method": "r²SCAN", "program": "our DFT code", "energy_above_hull_meV_per_atom": 10, "magnetic_order": "none"}, "notes_on_the_results": {"notes": ["The perfect crystal gains by a distortion that a defect or a carrier set off in another calculation, so it is probably unstable at 0 K, and these numbers are for the undistorted form.", "As the Fermi level rises through the gap, the defect's charge goes from +2 to +1, then 0. (+2/+1) lies 5.29 eV above the valence-band top and 1.19 eV below the conduction-band bottom. (+1/0) lies 5.83 eV above the valence-band top and 0.66 eV below the conduction-band bottom. No negative state was found to be stable in the gap.", "Counting from the valence-band top, the study from r²SCAN's energies, in HSE06's gap of 5.2 eV, has (+2/+1) at 4.50 eV; (+1/0) unsettled at 5.17 eV. That puts (+2/+1) 0.72 eV below HSE06's conduction-band bottom. That study's energy at a charge of +1 isn't plain r²SCAN's, whose self-interaction tends to spread a carrier. The trapped electron's energy is taken from its orbital, as calculated in the same structure without that carrier.", "At a charge of +2, it has 6 O at 2.15 to 2.29 Å, where Sr had 8 O at 2.61 to 2.89 Å (of which 2 O are now 3.62 Å away), and lies 0.4 Å off the site, and one O atom has moved 0.8 Å towards the defect's site. At a charge of +1, with one unpaired electron and 84% of the atoms' spin on one Zr, it has 6 O at 2.13 to 2.57 Å, where Sr had 8 O at 2.61 to 2.89 Å (of which 3 O are now 3.54 to 3.77 Å away), and lies 0.9 Å off the site. At a charge of 0, it has 6 O at 2.16 to 2.62 Å, where Sr had 8 O at 2.61 to 2.89 Å (of which 3 O are now 3.67 to 3.91 Å away), and lies 1.0 Å off the site.", "With self-interaction taken out, the study in r²SCAN traps an electron 0.72 eV from the conduction-band bottom, at a charge of +1. Methods can differ by half an eV or more on such a carrier, even on one structure.", "Where Zr has a partly filled d or f shell, its levels are less sure, since its structures and spins are r²SCAN's, and a hybrid too can misplace such a shell. No run was made at a negative charge, since the search stops where PBEsol shows no level of the defect's own for more electrons, so such a state isn't ruled out.", "Places off the site weren't searched at a charge of +2, and so small an ion may lie lower at one. Only the nearest neighbours are listed, so longer bonds may be left out.", "The remaining notes are on the crystal's structure and ground state.", "The crystal lies 10 meV per atom above another structure of this formula, a measured one (COD 1528398) in space group Pnma."]}, "run_times": {"this_property": ["Our DFT code, r²SCAN DFPT permittivity and Born charges with their ground state (10 atoms, 75 k-points, further k-points of its own for the field's response): 19 s on 4 vCPUs (AMD EPYC).", "Our DFT code, RPA@r²SCAN dielectric matrix at one q-point with its ground state (10 atoms, 4 k-points, 1,249 empty bands, 150 eV screening cutoff): 31 s on 16 vCPUs (Intel Xeon).", "Our DFT code, DD-RSH-CAM single point (10 atoms, 75 k-points): 19 s on 16 vCPUs (AMD EPYC).", "Our DFT code, DD-RSH-CAM's screened stand-in single point with band energies (10 atoms, 75 k-points, bands at 3 k-points): 49 s on 16 vCPUs (AMD EPYC).", "Our DFT code, r²SCAN single point (10 atoms, 75 k-points): 4 s on 4 vCPUs (AMD EPYC).", "Our DFT code, HSE06 single point with band energies (10 atoms, 75 k-points, bands at 3 k-points): 31 s on 16 vCPUs (AMD EPYC).", "Our DFT code, r²SCAN single point with band energies (10 atoms, 5×5×5 k-mesh, bands at 4 k-points): 5 s on 4 vCPUs (AMD EPYC).", "Our DFT code, r²SCAN DFPT Γ-point phonons, permittivity and Born charges with their ground state (10 atoms, 75 k-points, further k-points of its own for the field's response): 15 s on 16 vCPUs (AMD EPYC).", "pydefect, finite-size charge corrections, 16 runs: 2 to 3 s each on 4 vCPUs, summing to 34 s.", "Its runs, timed or not, include those on the perfect crystal, and the semilocal search for the defect's structures."]}}